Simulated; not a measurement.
{"formula": "BaMg3Au", "space_group": "P2_1/m", "property": "orbital make-up of the electronic states", "method": {"name": "r²SCAN, with Löwdin's projections of the states", "program": "our DFT code", "known_error": "In our tests on 61 crystals, our DFT code and VASP agreed within 0.05 eV on a centre and 1 point on a share nine times in ten, but another choice of orbitals often changes a share by 10 to 60% of itself, and typically moves a centre by 0.1 eV, or by 0.3 for an early metal's d and 0.7 for a metal's p."}, "notes": ["Our DFT code projects the states on free atoms' orbitals, made orthogonal by Löwdin's method, and our own script averages over energy, so counts and shares are approximate.", "A shell's centre is the mean energy of the middle 80% of its filled states, over all its element's atoms, and its marks are the means around their 10% and 90% points. Its count includes its share of the bonds, so a formally empty shell has one too.", "Energies are from the Fermi level, and states are counted down to −12 eV, or −17 for Ba 5p. A shell may have gaps between its marks, so its centre is a mean and needn't be a level. Weight in a distant band can pull a mark far out, and the centre too.", "Densities of states are of both spins, and are converged to about 5%, except beside narrow peaks and in dips. Those at the Fermi level are averaged over about 0.1 eV, so beside a steep edge they take in its tail.", "The empty d shell of Ba is projected on for the shares, and not for the counts.", "The d shell of Ba is wide enough to take in part of the neighbours' states, so its weight at the Fermi level can be too high.", "These states are calculated without spin–orbit coupling, which would split Au 5d and Ba 5p."], "caution": "Some of these results are doubtful; see the notes after them.", "structure": {"cell": {"a": 6.091, "b": 6.369, "c": 7.637, "beta": 113.14}, "sites": [["Ba", "2e", 0.2006, 0.25, 0.1416], ["Mg", "2e", 0.6722, 0.25, 0.6191], ["Mg", "4f", 0.2361, 0.0085, 0.697], ["Au", "2e", 0.6176, 0.25, 0.9652]], "relaxed_in": "r²SCAN", "starting_structure": "a calculated one from the Alexandria database"}, "values": {"filled_shells": {"Ba 5p": {"electrons_per_atom": 6.0, "centre_eV": -13.98, "lower_mark_eV": -14.2, "upper_mark_eV": -13.8}, "Au 5d": {"electrons_per_atom": 9.8, "centre_eV": -4.91, "lower_mark_eV": -5.3, "upper_mark_eV": -4.2}}, "states_at_the_fermi_level_per_eV_per_atom": 0.46, "mean_states_per_eV_per_atom_in_ranges_from_the_fermi_level": {"−1.5 to 0 eV": 0.43, "−0.3 to 0 eV": 0.5, "0 to 0.3 eV": 0.56, "0 to 1.5 eV": 0.58}, "shares_at_the_fermi_level_percent": {"Ba 5d": 34, "Au 5d": 2, "the rest": 64}, "states_at_the_fermi_level_per_eV_per_atom_of_its_element": {"Ba 5d": 0.8, "Au 5d": 0.037}}, "ground_state": {"method": "r²SCAN", "program": "our DFT code", "energy_above_hull_meV_per_atom": 77, "magnetic_order": "none"}, "notes_on_the_results": {"notes": ["Within 1.5 eV of the Fermi level the density of states, per eV and atom and averaged over about 0.1 eV, is highest (0.68) at +1.40 eV. Within 1.5 eV of the Fermi level it is lowest (0.26) at −1.45 eV.", "The rest of the states lies in shells that aren't named, such as most elements' outer s, or in no orbital, as between the atoms. At the Fermi level it is so large that the named shells are a poor description. Most metals' empty p shells aren't projected on, so their neighbours' counts and shares take in part of that weight."]}, "run_times": {"this_property": ["Our DFT code, r²SCAN single point with density of states, 2 runs (10 atoms, 210 k-points, 1,320-point k-mesh for the density of states): 29 to 44 s each on 16 vCPUs (AMD EPYC).", "Of these, the runs added for the analysis of the shells (methods run: r²SCAN) used 12 vCPU-minutes.", "Of these, the runs added for the analysis of the Fermi level (methods run: r²SCAN) used 7.7 vCPU-minutes.", "A calculation may also rest on runs that weren't added for it."]}}